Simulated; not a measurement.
{"material": "amorphous Hf₀.₉Sc₀.₁O₁.₆₇N₀.₁₉ on GaN", "family": "amorphous insulators on GaN and silicon carbide", "design": {"channel": "GaN", "host": "Hf", "guest": "Sc", "share": 0.1, "nitrogen": 0.1}, "what": "one periodic stack of partly crystallised Hf₀.₉Sc₀.₁O₁.₆₇N₀.₁₉ and GaN(0001), with two interfaces", "formula": "Ga120Hf34Sc4H18N128O71", "method": "Quenched from the melt with the learned potential PET-MAD, and partly relaxed in r²SCAN with the channel's inner planes held. The barriers use this stack's line-up, HSE06 edges for the channel, and dielectric-dependent PBE0 edges for the vibrating glass. The channel is two mirrored halves, whose backs are capped with hydrogen and face each other across a gap.", "check_against_measurements": {"summary": "Barriers for holes were compared with 18 photoemission values from three groups, mostly of simple oxides on GaN. A change of insulator within one group's values was 0.63 eV off, against 1.03 eV for predicting no change, but among the metal oxides alone it was hardly better than predicting no change. Barriers for electrons failed the same check (1.6 eV off, no better than no change), and oxynitrides, the interface's own dipole and the other properties are unchecked.", "properties": {"barrier for holes": {"bar": "missed, with an error in a change of 0.63 eV, where 0.5 was allowed and predicting no change gives 1.03", "least_change_taken_as_resolved": "0.65 eV"}}, "failed": {"barrier for electrons": "an error in a change of 1.63 eV, against a bar of 0.50 and 1.60 for predicting no change"}}, "known_limit": "Against 12 measured cases on GaN and SiC, ten of this method's conduction edges were within about 0.8 eV, as often high as low. MgO's was about 3 eV too low, and that of an oxide of Al and Ti 1.5 eV too high. So a change in the barrier for electrons between insulators was no better than predicting none.", "caveats": ["By our own rule, a cell is partly crystallised if its cations' strongest Bragg peak is over half a perfect crystal's. Glassy ones have 0.15 to 0.4 of it, and some lie between.", "The hybrid's gaps of these glasses can miss those of real films by about 2 eV either way. Silica's is 9.9 eV against a measured 8.9 (Afanas'ev and Stesmans, 2000), and MgO's barriers on GaN are 2.3 eV for holes and 0.1 for electrons, against a measured 1.2 and 2.8 (Supardan and colleagues, 2019)."], "against_photoemission": "This very pair wasn't compared. In the check's HfO₂ on GaN, the barrier for holes is 0.31 eV above the median of 2 series of measurements (whose values span 1.3 eV). Nitrogen moves the valence edge, and this design may miss by another amount.", "quench_ps": 13.8, "partly_crystallised": true, "strongest_bragg_peak_of_the_cations": 0.51, "barriers_ev": {"electrons": 1.414, "holes": 0.678}, "r2scan_gap_at_one_k_point_ev": 2.208, "largest_force_left_ev_angstrom": 0.118, "structure_from_learned_potential": {"lattice_angstrom": [[9.567, 5.524, 0.0], [-9.567, 5.524, 0.0], [0.0, 0.0, 44.293]], "sites_fractional": [["Ga", 0.0014, 0.5037, 0.6333], ["Ga", 0.1609, 0.8306, 0.6334], ["Ga", 0.9959, 0.9985, 0.6325], ["Ga", 0.1587, 0.3285, 0.6351], ["Ga", 0.3322, 0.6737, 0.6333], ["Ga", 0.3328, 0.1682, 0.6359], ["Ga", 0.4914, 0.4982, 0.6338], ["Ga", 0.662, 0.8331, 0.6328], ["Ga", 0.497, 0.0021, 0.6315], ["Ga", 0.6673, 0.339, 0.6365], ["Ga", 0.8256, 0.6652, 0.6301], ["Ga", 0.83, 0.1677, 0.6343], ["N", 0.1643, 0.6681, 0.6183], ["N", 0.327, 1.0, 0.6199], ["N", 0.1658, 0.1657, 0.6199], ["N", 0.3251, 0.4997, 0.6207], ["N", 0.4977, 0.8365, 0.6175], ["N", 0.4984, 0.334, 0.6199], ["N", 0.657, 0.6639, 0.6181], ["N", 0.8307, 0.0019, 0.6192], ["N", 0.6659, 0.1715, 0.6197], ["N", 0.8329, 0.5003, 0.619], ["N", 0.9957, 0.8325, 0.6183], ["N", 0.9974, 0.3338, 0.6196], ["Ga", 0.1663, 0.6668, 0.5746], ["Ga", 0.3322, 0.0004, 0.5752], ["Ga", 0.1673, 0.1669, 0.5754], ["Ga", 0.3321, 0.4999, 0.5756], ["Ga", 0.4997, 0.8337, 0.5743], ["Ga", 0.5002, 0.3332, 0.5757], ["Ga", 0.6646, 0.6662, 0.5744], ["Ga", 0.8329, 0.0005, 0.5749], ["Ga", 0.6672, 0.1681, 0.5753], ["Ga", 0.833, 0.499, 0.5749], ["Ga", 1.0, 0.8335, 0.5744], ["Ga", 1.0, 0.3333, 0.5752], ["N", 0.0, 0.5, 0.5604], ["N", 0.1667, 0.8333, 0.5604], ["N", 0.0, 0.0, 0.5604], ["N", 0.1667, 0.3333, 0.5604], ["N", 0.3333, 0.6667, 0.5604], ["N", 0.3333, 0.1667, 0.5604], ["N", 0.5, 0.5, 0.5604], ["N", 0.6667, 0.8333, 0.5604], ["N", 0.5, 0.0, 0.5604], ["N", 0.6667, 0.3333, 0.5604], ["N", 0.8333, 0.6667, 0.5604], ["N", 0.8333, 0.1667, 0.5604], ["Ga", 0.0, 0.5, 0.5162], ["Ga", 0.1667, 0.8333, 0.5162], ["Ga", 0.0, 0.0, 0.5162], ["Ga", 0.1667, 0.3333, 0.5162], ["Ga", 0.3333, 0.6667, 0.5162], ["Ga", 0.3333, 0.1667, 0.5162], ["Ga", 0.5, 0.5, 0.5162], ["Ga", 0.6667, 0.8333, 0.5162], ["Ga", 0.5, 0.0, 0.5162], ["Ga", 0.6667, 0.3333, 0.5162], ["Ga", 0.8333, 0.6667, 0.5162], ["Ga", 0.8333, 0.1667, 0.5162], ["N", 0.1667, 0.6667, 0.5017], ["N", 0.3333, 1.0, 0.5017], ["N", 0.1667, 0.1667, 0.5017], ["N", 0.3333, 0.5, 0.5017], ["N", 0.5, 0.8333, 0.5017], ["N", 0.5, 0.3333, 0.5017], ["N", 0.6667, 0.6667, 0.5017], ["N", 0.8333, 1.0, 0.5017], ["N", 0.6667, 0.1667, 0.5017], ["N", 0.8333, 0.5, 0.5017], ["N", 0.0, 0.8333, 0.5017], ["N", 1.0, 0.3333, 0.5017], ["Ga", 0.1667, 0.6667, 0.4575], ["Ga", 0.3333, 1.0, 0.4575], ["Ga", 0.1667, 0.1667, 0.4575], ["Ga", 0.3333, 0.5, 0.4575], ["Ga", 0.5, 0.8333, 0.4575], ["Ga", 0.5, 0.3333, 0.4575], ["Ga", 0.6667, 0.6667, 0.4575], ["Ga", 0.8333, 1.0, 0.4575], ["Ga", 0.6667, 0.1667, 0.4575], ["Ga", 0.8333, 0.5, 0.4575], ["Ga", 0.0, 0.8333, 0.4575], ["Ga", 1.0, 0.3333, 0.4575], ["N", 0.0, 0.5, 0.4431], ["N", 0.1667, 0.8333, 0.4431], ["N", 0.0, 0.0, 0.4431], ["N", 0.1667, 0.3333, 0.4431], ["N", 0.3333, 0.6667, 0.4431], ["N", 0.3333, 0.1667, 0.4431], ["N", 0.5, 0.5, 0.4431], ["N", 0.6667, 0.8333, 0.4431], ["N", 0.5, 0.0, 0.4431], ["N", 0.6667, 0.3333, 0.4431], ["N", 0.8333, 0.6667, 0.4431], ["N", 0.8333, 0.1667, 0.4431], ["Ga", 0.0, 0.5, 0.3989], ["Ga", 0.1667, 0.8333, 0.3989], ["Ga", 0.0, 0.0, 0.3989], ["Ga", 0.1667, 0.3333, 0.3989], ["Ga", 0.3333, 0.6667, 0.3989], ["Ga", 0.3333, 0.1667, 0.3989], ["Ga", 0.5, 0.5, 0.3989], ["Ga", 0.6667, 0.8333, 0.3989], ["Ga", 0.5, 0.0, 0.3989], ["Ga", 0.6667, 0.3333, 0.3989], ["Ga", 0.8333, 0.6667, 0.3989], ["Ga", 0.8333, 0.1667, 0.3989], ["N", 0.1667, 0.6667, 0.3845], ["N", 0.3333, 1.0, 0.3845], ["N", 0.1667, 0.1667, 0.3845], ["N", 0.3333, 0.5, 0.3845], ["N", 0.5, 0.8333, 0.3845], ["N", 0.5, 0.3333, 0.3845], ["N", 0.6667, 0.6667, 0.3845], ["N", 0.8333, 1.0, 0.3845], ["N", 0.6667, 0.1667, 0.3845], ["N", 0.8333, 0.5, 0.3845], ["N", 0.0, 0.8333, 0.3845], ["N", 1.0, 0.3333, 0.3845], ["H", 0.3333, 1.0, 0.3614], ["H", 0.1667, 0.1667, 0.3614], ["H", 0.3333, 0.5, 0.3614], ["H", 0.5, 0.8333, 0.3614], ["H", 0.6667, 0.6667, 0.3614], ["H", 0.6667, 0.1667, 0.3614], ["H", 0.8333, 0.5, 0.3614], ["H", 0.0, 0.8333, 0.3614], ["H", 1.0, 0.3333, 0.3614], ["Ga", 0.9981, 0.4918, 0.0028], ["Ga", 0.1666, 0.8257, 0.0022], ["Ga", 0.0025, 0.9931, 0.9992], ["Ga", 0.1693, 0.3254, 0.0026], ["Ga", 0.3281, 0.6576, 0.0027], ["Ga", 0.3346, 0.1549, 0.9979], ["Ga", 0.4987, 0.4972, 0.0002], ["Ga", 0.668, 0.8234, 0.0008], ["Ga", 0.5056, 0.9918, 0.9978], ["Ga", 0.6613, 0.3213, 0.0019], ["Ga", 0.8292, 0.6548, 0.9996], ["Ga", 0.8347, 0.1574, 0.9983], ["N", 0.1627, 0.6594, 0.0165], ["N", 0.3377, 0.9919, 0.0141], ["N", 0.1699, 0.1571, 0.0145], ["N", 0.3329, 0.4936, 0.0161], ["N", 0.4998, 0.8235, 0.0141], ["N", 0.4952, 0.3267, 0.0133], ["N", 0.6671, 0.6586, 0.0152], ["N", 0.8352, 0.9926, 0.014], ["N", 0.6703, 0.1593, 0.0146], ["N", 0.8292, 0.4903, 0.0151], ["N", 0.9959, 0.8238, 0.0137], ["N", 0.9992, 0.3244, 0.0143], ["Ga", 0.1663, 0.6661, 0.0598], ["Ga", 0.3348, 0.9997, 0.0582], ["Ga", 0.1675, 0.1647, 0.0585], ["Ga", 0.3337, 0.4994, 0.0594], ["Ga", 0.5004, 0.8329, 0.0584], ["Ga", 0.4986, 0.3323, 0.0582], ["Ga", 0.6668, 0.6658, 0.0589], ["Ga", 0.8339, 0.9995, 0.0583], ["Ga", 0.6674, 0.1652, 0.0585], ["Ga", 0.8325, 0.4993, 0.059], ["Ga", 0.9989, 0.8322, 0.0583], ["Ga", 0.9993, 0.3314, 0.0587], ["N", 0.0, 0.5, 0.0731], ["N", 0.1667, 0.8333, 0.0731], ["N", 0.0, 0.0, 0.0731], ["N", 0.1667, 0.3333, 0.0731], ["N", 0.3333, 0.6667, 0.0731], ["N", 0.3333, 0.1667, 0.0731], ["N", 0.5, 0.5, 0.0731], ["N", 0.6667, 0.8333, 0.0731], ["N", 0.5, 0.0, 0.0731], ["N", 0.6667, 0.3333, 0.0731], ["N", 0.8333, 0.6667, 0.0731], ["N", 0.8333, 0.1667, 0.0731], ["Ga", 0.0, 0.5, 0.1173], ["Ga", 0.1667, 0.8333, 0.1173], ["Ga", 0.0, 0.0, 0.1173], ["Ga", 0.1667, 0.3333, 0.1173], ["Ga", 0.3333, 0.6667, 0.1173], ["Ga", 0.3333, 0.1667, 0.1173], ["Ga", 0.5, 0.5, 0.1173], ["Ga", 0.6667, 0.8333, 0.1173], ["Ga", 0.5, 0.0, 0.1173], ["Ga", 0.6667, 0.3333, 0.1173], ["Ga", 0.8333, 0.6667, 0.1173], ["Ga", 0.8333, 0.1667, 0.1173], ["N", 0.1667, 0.6667, 0.1317], ["N", 0.3333, 1.0, 0.1317], ["N", 0.1667, 0.1667, 0.1317], ["N", 0.3333, 0.5, 0.1317], ["N", 0.5, 0.8333, 0.1317], ["N", 0.5, 0.3333, 0.1317], ["N", 0.6667, 0.6667, 0.1317], ["N", 0.8333, 1.0, 0.1317], ["N", 0.6667, 0.1667, 0.1317], ["N", 0.8333, 0.5, 0.1317], ["N", 0.0, 0.8333, 0.1317], ["N", 1.0, 0.3333, 0.1317], ["Ga", 0.1667, 0.6667, 0.1759], ["Ga", 0.3333, 1.0, 0.1759], ["Ga", 0.1667, 0.1667, 0.1759], ["Ga", 0.3333, 0.5, 0.1759], ["Ga", 0.5, 0.8333, 0.1759], ["Ga", 0.5, 0.3333, 0.1759], ["Ga", 0.6667, 0.6667, 0.1759], ["Ga", 0.8333, 1.0, 0.1759], ["Ga", 0.6667, 0.1667, 0.1759], ["Ga", 0.8333, 0.5, 0.1759], ["Ga", 0.0, 0.8333, 0.1759], ["Ga", 1.0, 0.3333, 0.1759], ["N", 0.0, 0.5, 0.1904], ["N", 0.1667, 0.8333, 0.1904], ["N", 0.0, 0.0, 0.1904], ["N", 0.1667, 0.3333, 0.1904], ["N", 0.3333, 0.6667, 0.1904], ["N", 0.3333, 0.1667, 0.1904], ["N", 0.5, 0.5, 0.1904], ["N", 0.6667, 0.8333, 0.1904], ["N", 0.5, 0.0, 0.1904], ["N", 0.6667, 0.3333, 0.1904], ["N", 0.8333, 0.6667, 0.1904], ["N", 0.8333, 0.1667, 0.1904], ["Ga", 0.0, 0.5, 0.2345], ["Ga", 0.1667, 0.8333, 0.2345], ["Ga", 0.0, 0.0, 0.2345], ["Ga", 0.1667, 0.3333, 0.2345], ["Ga", 0.3333, 0.6667, 0.2345], ["Ga", 0.3333, 0.1667, 0.2345], ["Ga", 0.5, 0.5, 0.2345], ["Ga", 0.6667, 0.8333, 0.2345], ["Ga", 0.5, 0.0, 0.2345], ["Ga", 0.6667, 0.3333, 0.2345], ["Ga", 0.8333, 0.6667, 0.2345], ["Ga", 0.8333, 0.1667, 0.2345], ["N", 0.1667, 0.6667, 0.249], ["N", 0.3333, 1.0, 0.249], ["N", 0.1667, 0.1667, 0.249], ["N", 0.3333, 0.5, 0.249], ["N", 0.5, 0.8333, 0.249], ["N", 0.5, 0.3333, 0.249], ["N", 0.6667, 0.6667, 0.249], ["N", 0.8333, 1.0, 0.249], ["N", 0.6667, 0.1667, 0.249], ["N", 0.8333, 0.5, 0.249], ["N", 0.0, 0.8333, 0.249], ["N", 1.0, 0.3333, 0.249], ["H", 0.3333, 1.0, 0.272], ["H", 0.1667, 0.1667, 0.272], ["H", 0.3333, 0.5, 0.272], ["H", 0.5, 0.8333, 0.272], ["H", 0.6667, 0.6667, 0.272], ["H", 0.6667, 0.1667, 0.272], ["H", 0.8333, 0.5, 0.272], ["H", 0.0, 0.8333, 0.272], ["H", 1.0, 0.3333, 0.272], ["O", 0.1423, 0.287, 0.6769], ["O", 0.3714, 0.1044, 0.7394], ["O", 0.2459, 0.585, 0.7836], ["Hf", 0.3042, 0.3325, 0.8153], ["O", 0.5951, 0.0236, 0.8977], ["Hf", 0.137, 0.4672, 0.8707], ["O", 0.3486, 0.9787, 0.9078], ["O", 0.2749, 0.6214, 0.9623], ["Hf", 0.664, 0.6549, 0.9287], ["O", 0.1182, 0.8296, 0.7904], ["O", 0.4945, 0.5346, 0.9593], ["O", 0.4637, 0.2606, 0.8978], ["Hf", 0.0379, 0.1702, 0.9311], ["O", 0.8575, 0.1333, 0.9564], ["Hf", 0.9658, 0.8071, 0.6974], ["O", 0.0155, 0.5275, 0.7347], ["Hf", 0.7646, 0.1662, 0.8718], ["O", 0.7305, 0.5293, 0.9026], ["Hf", 0.9393, 0.1182, 0.808], ["O", 0.039, 0.0215, 0.7897], ["Hf", 0.1684, 0.0133, 0.7542], ["N", 0.7208, 0.4662, 0.7842], ["O", 0.1823, 0.3223, 0.9612], ["O", 0.4707, 0.4804, 0.6765], ["O", 0.1251, 0.8043, 0.6754], ["O", 0.1531, 0.809, 0.9602], ["O", 0.8666, 0.7864, 0.9025], ["Hf", 0.5803, 0.8625, 0.8136], ["O", 0.3623, 0.7382, 0.7287], ["O", 0.0431, 0.0117, 0.9577], ["O", 0.4635, 0.4276, 0.7862], ["O", 0.9389, 0.9208, 0.732], ["O", 0.4977, 0.0158, 0.6736], ["Hf", 0.8353, 0.8954, 0.869], ["Hf", 0.7243, 0.1304, 0.7533], ["Hf", 0.2202, 0.7325, 0.8074], ["O", 0.6806, 0.7427, 0.8428], ["O", 0.6231, 0.1893, 0.7868], ["O", 0.7937, 0.6112, 0.9578], ["Hf", 0.7974, 0.373, 0.8104], ["O", 0.8499, 0.1875, 0.6768], ["Sc", 0.1771, 0.6804, 0.7027], ["O", 0.8859, 0.2666, 0.7904], ["O", 0.1492, 0.1022, 0.9053], ["O", 0.268, 0.1812, 0.8457], ["Hf", 0.9378, 0.6487, 0.7647], ["Hf", 0.9479, 0.1023, 0.7064], ["O", 0.6392, 0.7936, 0.9011], ["Hf", 0.6501, 0.5892, 0.8059], ["O", 0.8283, 0.6321, 0.7262], ["Hf", 0.6472, 0.5228, 0.7005], ["O", 0.4547, 0.7892, 0.852], ["N", 0.5721, 0.7105, 0.7865], ["Hf", 0.5095, 0.2723, 0.7688], ["Hf", 0.7397, 0.8173, 0.753], ["O", 0.8027, 0.6685, 0.6717], ["N", 0.2782, 0.6406, 0.9033], ["Hf", 0.8079, 0.4484, 0.9361], ["Sc", 0.2983, 0.2884, 0.8841], ["O", 0.9987, 0.5407, 0.7939], ["Hf", 0.5142, 0.1708, 0.7025], ["Hf", 0.0724, 0.4132, 0.7643], ["O", 0.6925, 0.8156, 0.9587], ["Hf", 0.9328, 0.6663, 0.8784], ["O", 0.8304, 0.7396, 0.783], ["Hf", 0.1377, 0.9848, 0.8267], ["N", 0.2928, 0.4516, 0.8504], ["O", 0.7006, 0.2862, 0.7324], ["O", 0.7483, 0.0202, 0.8414], ["O", 0.1248, 0.2942, 0.7961], ["O", 0.6627, 0.2413, 0.846], ["O", 0.4191, 0.8633, 0.7966], ["O", 0.5502, 0.0274, 0.7278], ["O", 0.7202, 0.2843, 0.9052], ["O", 0.9733, 0.8232, 0.8496], ["Hf", 0.1389, 0.6504, 0.9337], ["O", 0.3544, 0.1851, 0.6786], ["O", 0.4686, 0.5176, 0.9043], ["O", 0.9474, 0.3155, 0.8545], ["O", 0.6476, 0.3031, 0.9599], ["O", 0.982, 0.4945, 0.9607], ["O", 0.265, 0.9093, 0.8415], ["O", 0.9958, 0.0554, 0.8452], ["O", 0.7419, 0.9725, 0.7252], ["O", 0.0205, 0.5116, 0.6758], ["O", 0.5387, 0.4584, 0.8441], ["O", 0.2508, 0.4315, 0.7363], ["Sc", 0.4846, 0.6292, 0.8667], ["O", 0.3074, 0.1512, 0.7902], ["Hf", 0.6243, 0.3733, 0.8706], ["Hf", 0.2998, 0.3228, 0.7039], ["N", 0.6814, 0.3572, 0.6798], ["O", 0.3452, 0.1148, 0.9563], ["O", 0.595, 0.6633, 0.7274], ["O", 0.154, 0.649, 0.8504], ["N", 0.9314, 0.2487, 0.7334], ["Hf", 0.5172, 0.8661, 0.6985], ["Hf", 0.8694, 0.3594, 0.7017], ["Hf", 0.3136, 0.4991, 0.9339], ["O", 0.7567, 0.9879, 0.7835], ["O", 0.1197, 0.7866, 0.9019], ["O", 0.6415, 0.8339, 0.6731], ["O", 0.9783, 0.9762, 0.6746], ["N", 0.5519, 0.0027, 0.957], ["N", 0.1572, 0.3493, 0.9056], ["Hf", 0.3175, 0.8262, 0.8764], ["O", 0.1501, 0.1515, 0.7268], ["O", 0.861, 0.0668, 0.9001], ["Sc", 0.4046, 0.615, 0.7535], ["O", 0.3358, 0.7211, 0.6735], ["Hf", 0.6842, 0.9657, 0.9323], ["Hf", 0.5229, 0.1327, 0.9279], ["Hf", 0.1818, 0.971, 0.9309], ["O", 0.9745, 0.5264, 0.9044], ["O", 0.0985, 0.811, 0.7333], ["O", 0.8179, 0.5153, 0.847], ["O", 0.4996, 0.3601, 0.7267]]}, "structure_after_r2scan": {"lattice_angstrom": [[9.567, 5.524, 0.0], [-9.567, 5.524, 0.0], [0.0, 0.0, 44.293]], "sites_fractional": [["Ga", 0.0044, 0.5074, 0.633], ["Ga", 0.1633, 0.8343, 0.6333], ["Ga", 0.9987, 0.0032, 0.6323], ["Ga", 0.1622, 0.3334, 0.6346], ["Ga", 0.3351, 0.6781, 0.6332], ["Ga", 0.3354, 0.1723, 0.6357], ["Ga", 0.4945, 0.5024, 0.6336], ["Ga", 0.6649, 0.8378, 0.6325], ["Ga", 0.4995, 0.0057, 0.6316], ["Ga", 0.6701, 0.3434, 0.6362], ["Ga", 0.8286, 0.6698, 0.6302], ["Ga", 0.8328, 0.172, 0.6343], ["N", 0.167, 0.6721, 0.6181], ["N", 0.3294, 0.0036, 0.6198], ["N", 0.1685, 0.1698, 0.6197], ["N", 0.3283, 0.5042, 0.6204], ["N", 0.5002, 0.8404, 0.6174], ["N", 0.5006, 0.3379, 0.6197], ["N", 0.6599, 0.6681, 0.6181], ["N", 0.8337, 0.0063, 0.619], ["N", 0.6683, 0.1749, 0.6196], ["N", 0.8361, 0.5052, 0.6189], ["N", 0.9984, 0.8368, 0.6182], ["N", 1.0, 0.3374, 0.6193], ["Ga", 0.1667, 0.6672, 0.5746], ["Ga", 0.3324, 0.0008, 0.5753], ["Ga", 0.1678, 0.1673, 0.5754], ["Ga", 0.3324, 0.5004, 0.5756], ["Ga", 0.4999, 0.8341, 0.5743], ["Ga", 0.5004, 0.3336, 0.5757], ["Ga", 0.6649, 0.6665, 0.5745], ["Ga", 0.8333, 0.0012, 0.575], ["Ga", 0.6676, 0.1685, 0.5754], ["Ga", 0.8333, 0.4996, 0.575], ["Ga", 0.0003, 0.834, 0.5745], ["Ga", 0.0002, 0.3336, 0.5752], ["N", 0.0, 0.5, 0.5604], ["N", 0.1667, 0.8333, 0.5604], ["N", 0.0, 0.0, 0.5604], ["N", 0.1667, 0.3333, 0.5604], ["N", 0.3333, 0.6667, 0.5604], ["N", 0.3333, 0.1667, 0.5604], ["N", 0.5, 0.5, 0.5604], ["N", 0.6667, 0.8333, 0.5604], ["N", 0.5, 0.0, 0.5604], ["N", 0.6667, 0.3333, 0.5604], ["N", 0.8333, 0.6667, 0.5604], ["N", 0.8333, 0.1667, 0.5604], ["Ga", 0.0, 0.5, 0.5162], ["Ga", 0.1667, 0.8333, 0.5162], ["Ga", 0.0, 0.0, 0.5162], ["Ga", 0.1667, 0.3333, 0.5162], ["Ga", 0.3333, 0.6667, 0.5162], ["Ga", 0.3333, 0.1667, 0.5162], ["Ga", 0.5, 0.5, 0.5162], ["Ga", 0.6667, 0.8333, 0.5162], ["Ga", 0.5, 0.0, 0.5162], ["Ga", 0.6667, 0.3333, 0.5162], ["Ga", 0.8333, 0.6667, 0.5162], ["Ga", 0.8333, 0.1667, 0.5162], ["N", 0.1667, 0.6667, 0.5017], ["N", 0.3333, 1.0, 0.5017], ["N", 0.1667, 0.1667, 0.5017], ["N", 0.3333, 0.5, 0.5017], ["N", 0.5, 0.8333, 0.5017], ["N", 0.5, 0.3333, 0.5017], ["N", 0.6667, 0.6667, 0.5017], ["N", 0.8333, 1.0, 0.5017], ["N", 0.6667, 0.1667, 0.5017], ["N", 0.8333, 0.5, 0.5017], ["N", 0.0, 0.8333, 0.5017], ["N", 1.0, 0.3333, 0.5017], ["Ga", 0.1667, 0.6667, 0.4575], ["Ga", 0.3333, 1.0, 0.4575], ["Ga", 0.1667, 0.1667, 0.4575], ["Ga", 0.3333, 0.5, 0.4575], ["Ga", 0.5, 0.8333, 0.4575], ["Ga", 0.5, 0.3333, 0.4575], ["Ga", 0.6667, 0.6667, 0.4575], ["Ga", 0.8333, 1.0, 0.4575], ["Ga", 0.6667, 0.1667, 0.4575], ["Ga", 0.8333, 0.5, 0.4575], ["Ga", 0.0, 0.8333, 0.4575], ["Ga", 1.0, 0.3333, 0.4575], ["N", 0.0, 0.5, 0.4431], ["N", 0.1667, 0.8333, 0.4431], ["N", 0.0, 0.0, 0.4431], ["N", 0.1667, 0.3333, 0.4431], ["N", 0.3333, 0.6667, 0.4431], ["N", 0.3333, 0.1667, 0.4431], ["N", 0.5, 0.5, 0.4431], ["N", 0.6667, 0.8333, 0.4431], ["N", 0.5, 0.0, 0.4431], ["N", 0.6667, 0.3333, 0.4431], ["N", 0.8333, 0.6667, 0.4431], ["N", 0.8333, 0.1667, 0.4431], ["Ga", 0.0, 0.5, 0.3989], ["Ga", 0.1667, 0.8333, 0.3989], ["Ga", 0.0, 0.0, 0.3989], ["Ga", 0.1667, 0.3333, 0.3989], ["Ga", 0.3333, 0.6667, 0.3989], ["Ga", 0.3333, 0.1667, 0.3989], ["Ga", 0.5, 0.5, 0.3989], ["Ga", 0.6667, 0.8333, 0.3989], ["Ga", 0.5, 0.0, 0.3989], ["Ga", 0.6667, 0.3333, 0.3989], ["Ga", 0.8333, 0.6667, 0.3989], ["Ga", 0.8333, 0.1667, 0.3989], ["N", 0.1667, 0.6667, 0.3845], ["N", 0.3333, 1.0, 0.3845], ["N", 0.1667, 0.1667, 0.3845], ["N", 0.3333, 0.5, 0.3845], ["N", 0.5, 0.8333, 0.3845], ["N", 0.5, 0.3333, 0.3845], ["N", 0.6667, 0.6667, 0.3845], ["N", 0.8333, 1.0, 0.3845], ["N", 0.6667, 0.1667, 0.3845], ["N", 0.8333, 0.5, 0.3845], ["N", 0.0, 0.8333, 0.3845], ["N", 1.0, 0.3333, 0.3845], ["H", 0.3333, 1.0, 0.3614], ["H", 0.1667, 0.1667, 0.3614], ["H", 0.3333, 0.5, 0.3614], ["H", 0.5, 0.8333, 0.3614], ["H", 0.6667, 0.6667, 0.3614], ["H", 0.6667, 0.1667, 0.3614], ["H", 0.8333, 0.5, 0.3614], ["H", 0.0, 0.8333, 0.3614], ["H", 1.0, 0.3333, 0.3614], ["Ga", 0.9998, 0.4956, 0.0024], ["Ga", 0.1681, 0.8296, 0.002], ["Ga", 0.0037, 0.9968, 0.9988], ["Ga", 0.1709, 0.3288, 0.0022], ["Ga", 0.3295, 0.661, 0.0024], ["Ga", 0.3361, 0.1588, 0.9977], ["Ga", 0.5001, 0.5007, 1.0], ["Ga", 0.6693, 0.8269, 0.0005], ["Ga", 0.5067, 0.9954, 0.9972], ["Ga", 0.6629, 0.3248, 0.0016], ["Ga", 0.8304, 0.6585, 0.9994], ["Ga", 0.8359, 0.161, 0.9982], ["N", 0.1641, 0.6628, 0.0163], ["N", 0.3389, 0.9956, 0.014], ["N", 0.1712, 0.1604, 0.0144], ["N", 0.3341, 0.497, 0.0158], ["N", 0.5011, 0.8269, 0.0139], ["N", 0.497, 0.3301, 0.0132], ["N", 0.6685, 0.6621, 0.0151], ["N", 0.8366, 0.996, 0.0139], ["N", 0.6715, 0.1627, 0.0145], ["N", 0.8308, 0.4938, 0.0149], ["N", 0.9974, 0.8274, 0.0136], ["N", 0.001, 0.328, 0.0141], ["Ga", 0.1664, 0.6665, 0.0596], ["Ga", 0.3351, 0.0002, 0.0581], ["Ga", 0.1677, 0.1652, 0.0584], ["Ga", 0.3338, 0.4997, 0.0593], ["Ga", 0.5005, 0.8334, 0.0582], ["Ga", 0.4987, 0.3327, 0.058], ["Ga", 0.667, 0.6662, 0.0588], ["Ga", 0.8341, 0.9999, 0.0581], ["Ga", 0.6675, 0.1656, 0.0583], ["Ga", 0.8326, 0.4996, 0.0588], ["Ga", 0.999, 0.8326, 0.0582], ["Ga", 0.9994, 0.3319, 0.0585], ["N", 0.0, 0.5, 0.0731], ["N", 0.1667, 0.8333, 0.0731], ["N", 0.0, 0.0, 0.0731], ["N", 0.1667, 0.3333, 0.0731], ["N", 0.3333, 0.6667, 0.0731], ["N", 0.3333, 0.1667, 0.0731], ["N", 0.5, 0.5, 0.0731], ["N", 0.6667, 0.8333, 0.0731], ["N", 0.5, 0.0, 0.0731], ["N", 0.6667, 0.3333, 0.0731], ["N", 0.8333, 0.6667, 0.0731], ["N", 0.8333, 0.1667, 0.0731], ["Ga", 0.0, 0.5, 0.1173], ["Ga", 0.1667, 0.8333, 0.1173], ["Ga", 0.0, 0.0, 0.1173], ["Ga", 0.1667, 0.3333, 0.1173], ["Ga", 0.3333, 0.6667, 0.1173], ["Ga", 0.3333, 0.1667, 0.1173], ["Ga", 0.5, 0.5, 0.1173], ["Ga", 0.6667, 0.8333, 0.1173], ["Ga", 0.5, 0.0, 0.1173], ["Ga", 0.6667, 0.3333, 0.1173], ["Ga", 0.8333, 0.6667, 0.1173], ["Ga", 0.8333, 0.1667, 0.1173], ["N", 0.1667, 0.6667, 0.1317], ["N", 0.3333, 1.0, 0.1317], ["N", 0.1667, 0.1667, 0.1317], ["N", 0.3333, 0.5, 0.1317], ["N", 0.5, 0.8333, 0.1317], ["N", 0.5, 0.3333, 0.1317], ["N", 0.6667, 0.6667, 0.1317], ["N", 0.8333, 1.0, 0.1317], ["N", 0.6667, 0.1667, 0.1317], ["N", 0.8333, 0.5, 0.1317], ["N", 0.0, 0.8333, 0.1317], ["N", 1.0, 0.3333, 0.1317], ["Ga", 0.1667, 0.6667, 0.1759], ["Ga", 0.3333, 1.0, 0.1759], ["Ga", 0.1667, 0.1667, 0.1759], ["Ga", 0.3333, 0.5, 0.1759], ["Ga", 0.5, 0.8333, 0.1759], ["Ga", 0.5, 0.3333, 0.1759], ["Ga", 0.6667, 0.6667, 0.1759], ["Ga", 0.8333, 1.0, 0.1759], ["Ga", 0.6667, 0.1667, 0.1759], ["Ga", 0.8333, 0.5, 0.1759], ["Ga", 0.0, 0.8333, 0.1759], ["Ga", 1.0, 0.3333, 0.1759], ["N", 0.0, 0.5, 0.1904], ["N", 0.1667, 0.8333, 0.1904], ["N", 0.0, 0.0, 0.1904], ["N", 0.1667, 0.3333, 0.1904], ["N", 0.3333, 0.6667, 0.1904], ["N", 0.3333, 0.1667, 0.1904], ["N", 0.5, 0.5, 0.1904], ["N", 0.6667, 0.8333, 0.1904], ["N", 0.5, 0.0, 0.1904], ["N", 0.6667, 0.3333, 0.1904], ["N", 0.8333, 0.6667, 0.1904], ["N", 0.8333, 0.1667, 0.1904], ["Ga", 0.0, 0.5, 0.2345], ["Ga", 0.1667, 0.8333, 0.2345], ["Ga", 0.0, 0.0, 0.2345], ["Ga", 0.1667, 0.3333, 0.2345], ["Ga", 0.3333, 0.6667, 0.2345], ["Ga", 0.3333, 0.1667, 0.2345], ["Ga", 0.5, 0.5, 0.2345], ["Ga", 0.6667, 0.8333, 0.2345], ["Ga", 0.5, 0.0, 0.2345], ["Ga", 0.6667, 0.3333, 0.2345], ["Ga", 0.8333, 0.6667, 0.2345], ["Ga", 0.8333, 0.1667, 0.2345], ["N", 0.1667, 0.6667, 0.249], ["N", 0.3333, 1.0, 0.249], ["N", 0.1667, 0.1667, 0.249], ["N", 0.3333, 0.5, 0.249], ["N", 0.5, 0.8333, 0.249], ["N", 0.5, 0.3333, 0.249], ["N", 0.6667, 0.6667, 0.249], ["N", 0.8333, 1.0, 0.249], ["N", 0.6667, 0.1667, 0.249], ["N", 0.8333, 0.5, 0.249], ["N", 0.0, 0.8333, 0.249], ["N", 1.0, 0.3333, 0.249], ["H", 0.3333, 1.0, 0.272], ["H", 0.1667, 0.1667, 0.272], ["H", 0.3333, 0.5, 0.272], ["H", 0.5, 0.8333, 0.272], ["H", 0.6667, 0.6667, 0.272], ["H", 0.6667, 0.1667, 0.272], ["H", 0.8333, 0.5, 0.272], ["H", 0.0, 0.8333, 0.272], ["H", 1.0, 0.3333, 0.272], ["O", 0.1527, 0.3006, 0.6762], ["O", 0.3778, 0.1177, 0.7391], ["O", 0.2531, 0.5997, 0.7833], ["Hf", 0.315, 0.3471, 0.8153], ["O", 0.5994, 0.035, 0.8978], ["Hf", 0.1401, 0.4763, 0.8704], ["O", 0.3511, 0.9924, 0.907], ["O", 0.2781, 0.6281, 0.962], ["Hf", 0.6663, 0.6627, 0.9285], ["O", 0.1248, 0.8448, 0.7902], ["O", 0.4971, 0.5395, 0.9592], ["O", 0.4689, 0.2709, 0.8972], ["Hf", 0.0413, 0.1786, 0.9307], ["O", 0.8598, 0.1409, 0.9563], ["Hf", 0.9724, 0.8178, 0.6975], ["O", 0.0253, 0.5386, 0.7341], ["Hf", 0.7697, 0.1771, 0.8719], ["O", 0.7345, 0.5389, 0.9024], ["Hf", 0.947, 0.1357, 0.8087], ["O", 0.0454, 0.038, 0.7898], ["Hf", 0.1774, 0.0275, 0.7545], ["N", 0.7259, 0.4787, 0.7839], ["O", 0.1864, 0.3279, 0.9609], ["O", 0.4784, 0.4907, 0.6761], ["O", 0.1285, 0.8107, 0.675], ["O", 0.1584, 0.8177, 0.9601], ["O", 0.8684, 0.7956, 0.9024], ["Hf", 0.5843, 0.8779, 0.8133], ["O", 0.3709, 0.7468, 0.7283], ["O", 0.0439, 0.0173, 0.9574], ["O", 0.4699, 0.4467, 0.7847], ["O", 0.9422, 0.9302, 0.7318], ["O", 0.501, 0.0241, 0.6733], ["Hf", 0.8362, 0.904, 0.869], ["Hf", 0.7308, 0.1443, 0.7534], ["Hf", 0.226, 0.7465, 0.8074], ["O", 0.6796, 0.7495, 0.8432], ["O", 0.6296, 0.2036, 0.7868], ["O", 0.7966, 0.6193, 0.9576], ["Hf", 0.8035, 0.3857, 0.8101], ["O", 0.8558, 0.198, 0.6765], ["Sc", 0.1839, 0.688, 0.7025], ["O", 0.8933, 0.2816, 0.7895], ["O", 0.1531, 0.1113, 0.9051], ["O", 0.2678, 0.1913, 0.8451], ["Hf", 0.9447, 0.6625, 0.7646], ["Hf", 0.9517, 0.111, 0.7066], ["O", 0.6413, 0.8029, 0.9011], ["Hf", 0.6542, 0.6018, 0.8058], ["O", 0.8396, 0.6378, 0.7251], ["Hf", 0.6548, 0.535, 0.7007], ["O", 0.455, 0.8038, 0.8514], ["N", 0.579, 0.7271, 0.7865], ["Hf", 0.5185, 0.2887, 0.7685], ["Hf", 0.7466, 0.8339, 0.7538], ["O", 0.8078, 0.6803, 0.6715], ["N", 0.2847, 0.6502, 0.9025], ["Hf", 0.8114, 0.4574, 0.9357], ["Sc", 0.3023, 0.296, 0.8837], ["O", 0.0054, 0.5553, 0.7935], ["Hf", 0.5183, 0.1798, 0.7024], ["Hf", 0.0805, 0.4257, 0.7642], ["O", 0.693, 0.8224, 0.9586], ["Hf", 0.9364, 0.6767, 0.8783], ["O", 0.8353, 0.7506, 0.7824], ["Hf", 0.1378, 0.9947, 0.8268], ["N", 0.2988, 0.4665, 0.8502], ["O", 0.7056, 0.2981, 0.7324], ["O", 0.7508, 0.0302, 0.8417], ["O", 0.1339, 0.309, 0.7965], ["O", 0.6704, 0.2531, 0.8458], ["O", 0.4242, 0.8781, 0.7959], ["O", 0.557, 0.0401, 0.7275], ["O", 0.7248, 0.2949, 0.9048], ["O", 0.9748, 0.8325, 0.8495], ["Hf", 0.144, 0.6593, 0.9335], ["O", 0.3586, 0.1925, 0.6781], ["O", 0.4728, 0.5271, 0.904], ["O", 0.9528, 0.3221, 0.8529], ["O", 0.652, 0.3115, 0.9595], ["O", 0.9854, 0.5026, 0.9604], ["O", 0.2673, 0.9205, 0.8414], ["O", 0.9968, 0.0638, 0.8452], ["O", 0.7456, 0.9841, 0.7251], ["O", 0.026, 0.519, 0.6751], ["O", 0.5366, 0.4562, 0.8424], ["O", 0.2565, 0.4416, 0.7361], ["Sc", 0.4827, 0.6464, 0.8681], ["O", 0.3175, 0.1703, 0.7895], ["Hf", 0.6293, 0.3837, 0.87], ["Hf", 0.3055, 0.3323, 0.7039], ["N", 0.6864, 0.3656, 0.6792], ["O", 0.3481, 0.1241, 0.956], ["O", 0.6073, 0.6769, 0.7278], ["O", 0.1554, 0.6598, 0.8503], ["N", 0.9381, 0.2602, 0.733], ["Hf", 0.5248, 0.8781, 0.6989], ["Hf", 0.8763, 0.371, 0.7019], ["Hf", 0.3172, 0.5061, 0.9337], ["O", 0.7637, 0.0039, 0.7837], ["O", 0.1233, 0.7956, 0.902], ["O", 0.6487, 0.8495, 0.6725], ["O", 0.9846, 0.9865, 0.6743], ["N", 0.5503, 0.007, 0.9563], ["N", 0.1605, 0.3578, 0.9052], ["Hf", 0.319, 0.8381, 0.8762], ["O", 0.1552, 0.1604, 0.7261], ["O", 0.8644, 0.0763, 0.9], ["Sc", 0.4116, 0.6239, 0.7541], ["O", 0.3417, 0.7297, 0.673], ["Hf", 0.6866, 0.9735, 0.9323], ["Hf", 0.5256, 0.1424, 0.9275], ["Hf", 0.1838, 0.9788, 0.9309], ["O", 0.9787, 0.536, 0.9041], ["O", 0.1061, 0.8254, 0.7332], ["O", 0.8216, 0.5279, 0.8467], ["O", 0.5057, 0.3714, 0.7261]]}, "definitions": "The barrier for holes is the channel's valence edge less the insulator's, and that for electrons is the insulator's conduction edge less the channel's. By our own rule, the glass's valence edge passes over one filled level for every 20 anions, which in oxides usually puts it 0.2 to 0.7 eV under the highest, and with nitrogen can put it further. Its conduction edge passes over up to as many empty levels that are spread over fewer than ten atoms.", "run_times": ["r²SCAN and HSE06 on the channel's crystal (4 atoms): 11 s on 16 vCPUs (Intel Xeon).", "melt, quench and vibrations of the glass with PET-MAD, 6 runs (103 atoms): 1,043 to 2,090 s each on 4 vCPUs (AMD EPYC, Intel Xeon).", "r²SCAN relaxation of the glass in the DFT code, 6 runs (103 atoms): 337 to 747 s each on 16 vCPUs (AMD EPYC, Intel Xeon).", "levels of the glass in the DFT code, once with HSE06 and twice with dielectric-dependent PBE0, 6 runs (103 atoms): 491 to 1,050 s each on 16 vCPUs (AMD EPYC, Intel Xeon).", "melt and quench of the insulator on the channel with PET-MAD, 10 runs (285 atoms): 901 to 3,392 s each on 16 vCPUs (AMD EPYC, Intel Xeon).", "r²SCAN relaxation of the stack in the DFT code, 10 runs (375 atoms): 395 to 2,029 s each on 16 vCPUs (AMD EPYC, Intel Xeon)."]}